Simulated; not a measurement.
{"formula": "TcAl12", "space_group": "Im-3", "property": "relaxed structure and formation energy", "method": {"name": "r²SCAN", "program": "dft", "known_error": "On alloys and other crystals with few anions or none in our tests, it missed measured formation enthalpies by 0.05 eV per atom and volumes by 1.5% on average. Its competing phases and elements may have used one too. Put on one zero, their energies agreed within 0.13 meV per atom in nine of ten, but about one magnetic run in fifty ended in another state."}, "notes": ["A learned potential took the relaxation's first steps, and DFT finished it. No distortion of lower symmetry was looked for, except any that an order of spins or orbitals brings, so the crystal may be unstable against one.", "The hull is built from a list of measured and predicted phases of these elements, in the same method. Most of those were relaxed by a learned potential and then loosely by DFT, which in a few left the potential's cell as it was.", "In our tests the cohesive energies of 22 transition metals missed by 0.4 eV per atom on average, and a compound carries its elements' errors in proportion.", "The density takes Tc's mass number as 98.", "The states at the Fermi level are averaged over about 0.1 eV.", "The formation energy is relative to hcp Tc and fcc Al.", "Our list of phases has no other structure of this formula, so none was compared.", "Technetium has no stable isotope, so this crystal is radioactive."], "values": {"formation_energy_eV_per_atom": -0.172, "energy_above_hull_meV_per_atom": 0, "cohesive_energy_eV_per_atom": 3.97, "band_gap_eV": 0.0, "states_at_fermi_level_per_eV_per_atom": 0.21, "unenhanced_sommerfeld_coefficient_mJ_per_K2_per_mol_of_atoms": 0.5, "density_g_per_cm3": 3.35, "volume_Å3_per_atom": 16.08, "magnetic_order": "none", "dimensions_of_bonding": 3, "is_polar": false, "nearest_neighbours_Å": {"Tc–Al": 2.69}, "neighbours": {"Tc": "12 Al at 2.69 Å [icosahedron]", "Al": "1 Tc at 2.69 Å and 10 Al at 2.75 to 2.87 Å"}, "lowest_mixture_of_other_formulas": [{"formula": "Al", "share_of_atoms": 0.615}, {"formula": "TcAl4", "space_group": "Cm", "share_of_atoms": 0.385, "formation_energy_eV_per_atom": -0.4, "structure_is_from": "the Materials Project"}], "energy_above_that_mixture_meV_per_atom": -18}, "structure": {"cell": {"a": 7.478}, "sites": [["Tc", "2a", 0, 0, 0], ["Al", "24g", 0, 0.1871, 0.3078]], "relaxed_in": "r²SCAN", "before_relaxation": {"source": "a calculated one from the Materials Project", "space_group": "Im-3", "cell": {"a": 7.469}, "sites": [["Tc", "2a", 0, 0, 0], ["Al", "24g", 0, 0.187, 0.3081]]}}, "notes_on_the_results": {"notes": ["The relaxed crystal is itself among the listed phases, one from the Materials Project, and the Materials Project or the COD lists a sample in its space group.", "No moments survive from a start with parallel spins."]}, "run_times": {"relaxation_and_ground_state": ["r²SCAN single point, 4 runs (13 atoms): from 6 s (4×4×4 k-mesh, spin-polarised) to 9 s (6×6×6 k-mesh, spin-polarised, light settings) on 4 vCPUs (AMD EPYC), summing to 29 s.", "r²SCAN relaxation (13 atoms, 6×6×6 k-mesh, 4 steps): 5 s on 16 vCPUs (AMD EPYC).", "r²SCAN single point with band energies (13 atoms, 6×6×6 k-mesh, bands at 64 k-points): 9 s on 4 vCPUs (AMD EPYC).", "Together these used 3.9 vCPU-minutes."]}}